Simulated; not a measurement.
{"formula": "Sr2Co3", "space_group": "P-3m1", "property": "Bader charges", "method": {"name": "r²SCAN+rVV10, with Bader's analysis of the density", "program": "our DFT code", "known_error": "In our tests on over 100 crystals, our DFT code's and VASP's mean charges of an element differed by 0.01 e in the median, and by about 0.3 e at most, in perchlorates, where our DFT code's match a calculation with all the electrons."}, "notes": ["Sites are numbered by element in the order of the structure's list, and are given only where an element's atoms differ by 0.05 e or more.", "A Bader charge is not an oxidation state: in a salt it's usually smaller, and in an alloy it also counts how the atoms share the space.", "Our own script averages the atoms' charges, and gives any maximum of the density on a bond between two like atoms of a non-metal or metalloid to those atoms.", "Electrons between the atoms, as in an electride, count as an atom's unless the density has a maximum there.", "The remaining notes are on the crystal's structure and ground state.", "r²SCAN puts the magnetic metals Cr, Fe and Co too low in energy beside many of their compounds, so one that has been made can seem unstable, most of all where that element is among its competing phases.", "r²SCAN+rVV10 can give a metal moments that are too large, or that the real one lacks, and can choose the wrong order."], "caution": "Some of these results are doubtful; see the notes after them.", "values": {"mean_charges_e": {"Sr": null, "Co": -0.53}, "charges_of_unlike_sites_e": {"Co1": -0.48, "Co2": -0.56}, "mean_basin_volumes_Å3": {"Sr": 31.5, "Co": 18.8}, "electrons_outside_the_atoms_per_formula_unit": null}, "structure": {"cell": {"a": 4.055, "c": 8.934}, "sites": [["Sr", "2d", "1/3", "2/3", 0.2858], ["Co", "1a", 0, 0, 0], ["Co", "2d", "1/3", "2/3", 0.9642]], "relaxed_in": "r²SCAN+rVV10", "starting_structure": "a calculated one from the Open Quantum Materials Database"}, "ground_state": {"method": "r²SCAN+rVV10", "program": "our DFT code", "energy_above_hull_meV_per_atom": 106, "magnetic_order": "antiferromagnetic", "kind_of_order_is_decided_in_this_method": false}, "notes_on_the_results": {"notes": ["The density has maxima away from the nuclei, whose 0.31 electrons per formula unit belong to no atom.", "Some are so faint that a small change of the density could remove them. Sr has +0.95 e with them and about +0.80 without, so its charge is not settled.", "The basins leave out 6% of the cell, where the density is under 0.001 electrons per bohr³ or belongs to no atom.", "The remaining notes are on the crystal's structure and ground state.", "The magnetic order is undecided, since the lowest states are too close to rank with confidence."]}, "run_times": {"this_property": ["Our DFT code, r²SCAN+rVV10 single point with Bader charges (10 atoms, 441 k-points, spin-polarised): 35 s on 16 vCPUs (AMD EPYC)."]}}